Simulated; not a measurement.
{"formula": "C12H18Cl2N2O2", "space_group": "P-1", "property": "electric field gradients and quadrupole couplings", "method": {"name": "r²SCAN+rVV10", "program": "dft", "known_error": "In our tests on 74 crystals, 83 quadrupole couplings of various elements lay typically 10% from the measured ones, and within 25% four times in five, though small ones can be far off."}, "notes": ["The gradients are for atoms at rest. Vzz is the tensor's principal value of largest size. A coupling is the size of eQVzz/h, for the isotope's tabulated quadrupole moment Q (Stone, IAEA, INDC(NDS)-0833, 2021). A site's number counts its element's sites in the structure's order.", "Our tests had no ²H, and no ¹⁴N in a molecule. Where water or a CH₃, NH₃ or NH₄ group turns, a measured coupling is an average, and can be far smaller.", "The remaining notes are on the crystal's structure and ground state.", "In a crystal of molecules, the gap in r²SCAN+rVV10 was typically 35 to 45% narrower than by G₀W₀ in our tests."], "caution": "Some of these results are doubtful; see the notes after them.", "structure": {"cell": {"a": 5.317, "b": 7.073, "c": 9.62, "alpha": 105.28, "beta": 101.75, "gamma": 97.45}, "sites": [["C", "2i", 0.0138, 0.3995, 0.4512], ["C", "2i", 0.1323, 0.6013, 0.8051], ["C", "2i", 0.3149, 0.6576, 0.9398], ["C", "2i", 0.3896, 0.1717, 0.1653], ["C", "2i", 0.4204, 0.7714, 0.7024], ["C", "2i", 0.4421, 0.2281, 0.0447], ["H", "2i", 0.0112, 0.7178, 0.4962], ["H", "2i", 0.0609, 0.4902, 0.2176], ["H", "2i", 0.1679, 0.1223, 0.6862], ["H", "2i", 0.1269, 0.8814, 0.3138], ["H", "2i", 0.2051, 0.4101, 0.4264], ["H", "2i", 0.2049, 0.0812, 0.1593], ["H", "2i", 0.2695, 0.6151, 0.0335], ["H", "2i", 0.2966, 0.1821, 0.9388], ["H", "2i", 0.4463, 0.812, 0.6042], ["O", "2i", 0.0202, 0.0542, 0.7121], ["N", "2i", 0.1873, 0.66, 0.6904], ["Cl", "2i", 0.462, 0.7299, 0.3341]], "relaxed_in": "r²SCAN+rVV10", "starting_structure": "a measured one from the Crystallography Open Database"}, "values": {"sites": {"C1": {"Vzz_1e21_V_per_m2": 3.88, "asymmetry": 0.44}, "C2": {"Vzz_1e21_V_per_m2": -3.67, "asymmetry": 0.62}, "C3": {"Vzz_1e21_V_per_m2": 3.2, "asymmetry": 0.16}, "C4": {"Vzz_1e21_V_per_m2": 3.27, "asymmetry": 0.23}, "C5": {"Vzz_1e21_V_per_m2": -3.8, "asymmetry": 0.68}, "C6": {"Vzz_1e21_V_per_m2": 4.56, "asymmetry": 0.12}, "H1": {"Vzz_1e21_V_per_m2": 2.7, "asymmetry": 0.09, "isotope": "2H", "quadrupole_coupling_size_MHz": 0.187, "highest_NQR_line_MHz": 0.144}, "H2": {"Vzz_1e21_V_per_m2": 2.49, "asymmetry": 0.11, "isotope": "2H", "quadrupole_coupling_size_MHz": 0.172, "highest_NQR_line_MHz": 0.134}, "H3": {"Vzz_1e21_V_per_m2": 3.66, "asymmetry": 0.13, "isotope": "2H", "quadrupole_coupling_size_MHz": 0.253, "highest_NQR_line_MHz": 0.198}, "H4": {"Vzz_1e21_V_per_m2": 3.69, "asymmetry": 0.14, "isotope": "2H", "quadrupole_coupling_size_MHz": 0.255, "highest_NQR_line_MHz": 0.2}, "H5": {"Vzz_1e21_V_per_m2": 2.67, "asymmetry": 0.09, "isotope": "2H", "quadrupole_coupling_size_MHz": 0.184, "highest_NQR_line_MHz": 0.143}, "H6": {"Vzz_1e21_V_per_m2": 2.72, "asymmetry": 0.05, "isotope": "2H", "quadrupole_coupling_size_MHz": 0.188, "highest_NQR_line_MHz": 0.144}, "H7": {"Vzz_1e21_V_per_m2": 2.79, "asymmetry": 0.05, "isotope": "2H", "quadrupole_coupling_size_MHz": 0.193, "highest_NQR_line_MHz": 0.147}, "H8": {"Vzz_1e21_V_per_m2": 2.59, "asymmetry": 0.03, "isotope": "2H", "quadrupole_coupling_size_MHz": 0.179, "highest_NQR_line_MHz": 0.135}, "H9": {"Vzz_1e21_V_per_m2": 2.55, "asymmetry": 0.1, "isotope": "2H", "quadrupole_coupling_size_MHz": 0.176, "highest_NQR_line_MHz": 0.136}, "O": {"Vzz_1e21_V_per_m2": -14.0, "asymmetry": 0.83, "isotope": "17O", "quadrupole_coupling_size_MHz": 8.64, "highest_NQR_line_MHz": 2.35}, "N": {"Vzz_1e21_V_per_m2": -2.16, "asymmetry": 0.21, "isotope": "14N", "quadrupole_coupling_size_MHz": 1.07, "highest_NQR_line_MHz": 0.86}, "Cl": {"Vzz_1e21_V_per_m2": 2.17, "asymmetry": 0.58, "Vzz_axis": "at 25° to the line to its nearest atom, an H", "isotope": "35Cl", "quadrupole_coupling_size_MHz": 4.28, "highest_NQR_line_MHz": 2.26}}}, "ground_state": {"method": "r²SCAN+rVV10", "program": "dft", "energy_above_hull_meV_per_atom": 183, "magnetic_order": "none"}, "notes_on_the_results": {"notes": ["By Löwdin's projections, Cl's p orbital along the axis of Vzz holds 1.86 electrons, and the two across it 1.92 each on average. These counts move charge from anions to cations, so they compare only between sites with like neighbours, and to about 0.03 electron. In our tests an imbalance of under 0.2 electron followed the gradient poorly.", "Where the asymmetry is near 1, Vzz's sign and axis say little.", "The remaining notes are on the crystal's structure and ground state.", "Its volume ends 7% smaller than in the measured structure from which it began. The calculation leaves out thermal and zero-point expansion."]}, "run_times": {"this_property": ["r²SCAN+rVV10 single point with electric field gradients (36 atoms, 140 k-points): 14 s on 16 vCPUs (AMD EPYC).", "r²SCAN+rVV10 single point (36 atoms, 140 k-points): 19 s on 16 vCPUs (AMD EPYC).", "Together these used 8.8 vCPU-minutes."]}}